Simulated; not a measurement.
{"material": "amorphous Al₉₀Nb₁₀ oxide", "family": "optical oxide films and glasses", "design": {"base": "Al", "second": "Nb", "second_percent": 10, "third": null, "third_percent": 0, "fourth": null, "fourth_percent": 0}, "nominal_atomic_percent": {"Al": 34.62, "Nb": 3.85, "O": 61.54}, "method": "One cell of this glass, which learned potentials quenched from the melt and DFT then relaxed. One cell's values scatter about the glass's. Springs kept the hot anions from pairing. So fast a quench leaves more disorder than a real glass has, and the composition may really crystallise or unmix. VASP then calculated the cells in r²SCAN+rVV10 at one k-point, without spin. A cell counts as relaxed if no force is over 0.15 eV/Å. A learned potential proposes how the ions follow a strain or a field, and directions in which it slides are pinned. That can leave one cell's modulus a fifth too high. The moduli are Voigt's averages, an upper bound. Neighbours are counted within 1.32 times the cation's usual distance to its three nearest anions, and their means are over the cations. The mean bond length averages each kind of bond's median. The formation energy is from the elements' crystals and molecules, whose runs had their own cutoff and k-meshes, with no correction. The electrons' responses are plain r²SCAN's. The spectrum is of independent electrons on a finer mesh, with the empty bands raised by HSE06's shift. Tauc's line is fitted where α is 30,000 to 200,000 per cm, and no gap is given where it ends well below the cells' lowest transitions. The index is at 633 nm, from ε∞ in a finite field, with that spectrum's dispersion.", "check_against_measurements": {"summary": "Against measurements on dense films and bulk glasses of oxides and oxynitrides, this method's mean error, and its root-mean-square error in a change, were: density 1% low and 5% (45 cases); Young's modulus 18% low and 21% (29 cases); index 1% high and 3% (34 cases); dielectric constant κ 3% low and 37% (76 cases); Tauc gap 13% low and 23% (31 cases, and 1 with no value). Over amorphous materials of all sorts, they were 1% high and 2% for 50 bond lengths, and 1% high and 13% for 53 coordination numbers. No formation energy or thermal conductivity was compared.", "properties": {"density": {"bar": "met", "least_change_taken_as_resolved": "12%"}, "Young's modulus": {"bar": "missed, with an error in a change of 21% (23% among films), against a bar of 11% and 64% for predicting no change", "least_change_taken_as_resolved": "26%"}, "refractive index": {"bar": "missed, with an error in a change of 4.1% among films, against a bar of 3.5% and 19% for predicting no change", "least_change_taken_as_resolved": "7%"}, "dielectric constant κ": {"bar": "missed, with an error in a change of 37% (45% among films), against a bar of 15% and 90% for predicting no change", "least_change_taken_as_resolved": "57%"}, "Tauc gap": {"bar": "missed, with an error in a change of 23%, against a bar of 9% and 39% for predicting no change", "least_change_taken_as_resolved": "26%"}, "mean bond length": {"bar": "missed, with an error in a change of 2.7% among films, against a bar of 2% and 22% for predicting no change", "least_change_taken_as_resolved": "4%"}, "mean coordination number": {"bar": "missed, with an error in a change of 13% (15% among films), against a bar of 10% and 69% for predicting no change", "least_change_taken_as_resolved": "17%"}}}, "atoms_in_the_cell": {"Al": 35, "Nb": 3, "O": 60}, "density_g_per_cm3": 3.372, "youngs_modulus_gpa": 156.463, "mean_coordination": 4.658, "mean_bond_length_angstrom": 1.822, "formation_energy_ev_per_atom": -3.188, "static_dielectric_constant": 8.962, "refractive_index": 1.737, "tauc_gap_ev": 4.302, "bulk_modulus_gpa": 123.382, "shear_modulus_gpa": 60.708, "electronic_dielectric_constant": 2.955, "hse06_gap_between_levels_at_gamma_ev": 4.449, "failures": [], "structure_from_the_learned_potential": {"cubic_cell_side_angstrom": 10.266, "positions_angstrom": {"Al": [[1.095, 2.13, 5.794], [10.162, 7.474, 8.998], [3.848, 2.827, 7.255], [5.172, 5.611, 10.138], [3.309, 1.017, 4.302], [0.518, 8.191, 4.723], [6.217, 10.01, 1.084], [2.058, 10.006, 8.592], [3.679, 0.659, 1.027], [0.92, 7.616, 1.789], [10.114, 0.128, 7.227], [4.026, 7.769, 1.894], [5.125, 0.065, 8.396], [3.783, 8.137, 5.002], [1.68, 6.547, 6.585], [7.996, 9.376, 6.014], [7.939, 1.76, 6.718], [5.077, 5.517, 3.067], [5.716, 2.418, 2.646], [8.334, 1.583, 9.711], [10.204, 5.007, 4.032], [4.614, 5.454, 6.186], [1.028, 0.309, 3.083], [2.445, 6.282, 9.846], [7.035, 7.36, 8.001], [7.182, 4.133, 0.896], [2.689, 4.098, 4.629], [4.361, 7.799, 7.927], [3.295, 3.725, 1.404], [5.929, 0.308, 4.284], [8.899, 6.127, 6.447], [8.734, 2.276, 2.615], [7.134, 4.179, 4.757], [6.741, 3.982, 7.904], [8.475, 8.795, 0.244]], "Nb": [[1.22, 2.422, 9.419], [7.506, 7.683, 3.169], [10.13, 4.702, 0.969]], "O": [[1.496, 0.985, 7.444], [8.422, 5.394, 0.937], [0.467, 6.405, 5.113], [1.555, 0.811, 4.707], [5.997, 8.891, 7.835], [4.323, 2.305, 1.389], [0.62, 5.938, 2.414], [4.877, 1.826, 4.07], [2.873, 5.342, 5.858], [5.37, 4.783, 4.759], [4.809, 1.462, 7.495], [8.382, 7.717, 9.133], [3.378, 4.468, 3.028], [5.172, 0.451, 10.097], [2.549, 7.493, 0.947], [9.764, 0.923, 2.643], [2.647, 0.791, 2.543], [6.882, 5.99, 3.396], [4.546, 9.391, 1.691], [10.015, 1.219, 9.327], [3.521, 4.973, 0.086], [7.535, 5.582, 7.569], [1.64, 3.301, 0.901], [0.082, 6.45, 7.512], [3.006, 2.615, 5.636], [4.693, 7.216, 6.268], [4.109, 7.15, 3.561], [2.772, 6.785, 8.191], [5.801, 4.138, 2.005], [6.478, 0.745, 2.519], [7.354, 2.922, 3.521], [7.182, 8.422, 1.424], [5.134, 6.486, 1.414], [4.265, 9.811, 4.752], [5.44, 6.797, 8.907], [9.239, 7.766, 3.568], [6.326, 4.389, 9.688], [9.727, 3.797, 2.661], [2.412, 3.249, 8.261], [10.094, 8.349, 0.629], [2.144, 8.088, 5.695], [8.08, 2.611, 0.932], [0.718, 6.148, 10.048], [7.926, 7.646, 6.402], [8.372, 0.057, 7.526], [9.835, 9.354, 5.686], [7.12, 3.286, 6.251], [1.216, 8.766, 3.13], [0.634, 9.006, 8.368], [8.69, 5.041, 5.023], [6.717, 8.865, 4.331], [2.346, 0.786, 10.036], [0.98, 3.709, 4.743], [9.72, 1.857, 6.36], [4.928, 4.26, 7.428], [7.736, 0.078, 0.087], [7.176, 0.647, 5.487], [10.09, 3.756, 9.563], [7.563, 2.429, 8.419], [3.6, 9.315, 8.331]]}}, "structure_relaxed_by_dft": {"cubic_cell_side_angstrom": 10.244, "positions_angstrom": {"Al": [[1.083, 2.13, 5.786], [10.148, 7.452, 8.995], [3.854, 2.821, 7.228], [5.172, 5.599, 10.123], [3.295, 1.03, 4.295], [0.504, 8.192, 4.744], [6.205, 9.985, 1.081], [2.069, 9.976, 8.565], [3.673, 0.658, 1.017], [0.916, 7.59, 1.806], [10.072, 0.164, 7.285], [4.01, 7.758, 1.899], [5.143, 0.065, 8.368], [3.768, 8.129, 4.997], [1.675, 6.536, 6.587], [7.983, 9.363, 6.019], [7.903, 1.768, 6.696], [5.058, 5.507, 3.054], [5.701, 2.416, 2.633], [8.318, 1.567, 9.667], [10.182, 5.0, 4.018], [4.595, 5.448, 6.172], [1.028, 0.302, 3.073], [2.443, 6.268, 9.829], [7.038, 7.331, 7.979], [7.174, 4.118, 0.89], [2.684, 4.092, 4.616], [4.368, 7.784, 7.911], [3.289, 3.712, 1.39], [5.907, 0.31, 4.278], [8.908, 6.112, 6.42], [8.709, 2.253, 2.602], [7.109, 4.187, 4.727], [6.729, 3.983, 7.88], [8.458, 8.768, 0.257]], "Nb": [[1.223, 2.408, 9.365], [7.479, 7.667, 3.18], [10.117, 4.664, 0.962]], "O": [[1.514, 0.991, 7.432], [8.412, 5.374, 0.93], [0.437, 6.404, 5.127], [1.538, 0.82, 4.692], [6.001, 8.866, 7.801], [4.315, 2.295, 1.381], [0.611, 5.917, 2.427], [4.864, 1.834, 4.06], [2.854, 5.333, 5.85], [5.335, 4.768, 4.742], [4.814, 1.454, 7.459], [8.37, 7.697, 9.122], [3.357, 4.464, 3.01], [5.17, 0.452, 10.068], [2.538, 7.474, 0.954], [9.738, 0.896, 2.613], [2.643, 0.785, 2.533], [6.864, 5.962, 3.403], [4.534, 9.373, 1.681], [9.988, 1.193, 9.225], [3.519, 4.962, 0.087], [7.538, 5.568, 7.547], [1.635, 3.278, 0.884], [0.093, 6.421, 7.52], [3.0, 2.606, 5.621], [4.681, 7.204, 6.25], [4.088, 7.138, 3.561], [2.77, 6.778, 8.177], [5.781, 4.135, 1.987], [6.466, 0.742, 2.515], [7.339, 2.931, 3.49], [7.161, 8.392, 1.429], [5.123, 6.485, 1.415], [4.244, 9.802, 4.749], [5.444, 6.783, 8.891], [9.216, 7.766, 3.575], [6.317, 4.376, 9.663], [9.723, 3.767, 2.654], [2.426, 3.258, 8.237], [10.076, 8.317, 0.64], [2.136, 8.072, 5.693], [8.084, 2.602, 0.914], [0.718, 6.117, 10.041], [7.927, 7.629, 6.38], [8.318, 0.073, 7.528], [9.817, 9.359, 5.712], [7.088, 3.288, 6.22], [1.217, 8.741, 3.144], [0.636, 8.985, 8.365], [8.669, 5.025, 5.001], [6.658, 8.831, 4.33], [2.338, 0.78, 10.012], [0.974, 3.706, 4.744], [9.696, 1.877, 6.386], [4.918, 4.26, 7.414], [7.727, 0.075, 0.095], [7.178, 0.65, 5.452], [10.061, 3.727, 9.523], [7.543, 2.437, 8.396], [3.613, 9.299, 8.311]]}}, "run_times": ["melt and quench on the learned potential PET-MAD-S 1.6 (with VASP's single points, to correct its pressure), 6 runs (98 to 99 atoms): 4,561 to 5,351 s each on 4 vCPUs (AMD EPYC).", "r²SCAN+rVV10 relaxation in VASP, 6 runs (98 to 99 atoms): 218 to 415 s each on 16 vCPUs (AMD EPYC, Intel Xeon).", "r²SCAN response to a field in VASP, 4 runs (98 to 99 atoms): 583 to 1,264 s each on 16 vCPUs (AMD EPYC, Intel Xeon).", "r²SCAN+rVV10 force constants in VASP, 4 runs (98 to 99 atoms): 360 to 548 s each on 16 vCPUs (AMD EPYC, Intel Xeon).", "r²SCAN+rVV10 elastic constants in VASP, 6 runs (98 to 99 atoms): 562 to 898 s each on 16 vCPUs (AMD EPYC, Intel Xeon).", "HSE06 levels in VASP, 4 runs (98 to 99 atoms): 127 to 207 s each on 16 vCPUs (AMD EPYC, Intel Xeon).", "r²SCAN optical spectrum in VASP, 4 runs (98 to 99 atoms): 271 to 669 s each on 16 vCPUs (AMD EPYC, Intel Xeon)."]}